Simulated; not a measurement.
{"formula": "Sc6Co5Ni", "space_group": "Cmmm", "property": "magnetocrystalline anisotropy and orbital moments", "method": {"name": "r²SCAN with spin–orbit coupling, in the projected form, by second variation, summed by tetrahedra", "program": "dft", "known_error": "On 20 ferromagnetic metals in our tests, given their measured structures and orders, it had the measured easy direction for 16 and the anisotropy constant within a factor of two for 10, but another order can reverse its sign. r²SCAN has no unique form for spins that can tilt. On 60 random magnets with small cells, in the DFT code but with smearing, older PAW data and coarser k-meshes, the spin–orbit part in its multicollinear form, which we trust less, differed from the projected form's by a median of 21%, and had the other sign for 6. In the projected form, second variation came within 10% of self-consistent runs for 56 of the 58 of those that had both."}, "notes": ["The anisotropy is for 0 K, and includes the dipolar energy. We haven't tested the orbital moments against measurements.", "An element's sites are numbered as they come in the structure.", "The remaining notes are on the crystal's structure and ground state.", "r²SCAN can give a metal moments that are too large, or that the real one lacks, and can choose the wrong order."], "caution": "Some of these results are doubtful; see the notes after them.", "structure": {"cell": {"a": 4.451, "b": 13.348, "c": 6.29}, "sites": [["Sc", "4k", 0, 0, 0.2465], ["Sc", "8n", 0, 0.3318, 0.2483], ["Co", "2b", 0.5, 0, 0], ["Co", "4i", 0, 0.166, 0], ["Co", "4j", 0, 0.1662, 0.5], ["Ni", "2c", 0.5, 0, 0.5]], "relaxed_in": "r²SCAN", "starting_structure": "a calculated one from the Alexandria database"}, "values": {"anisotropy_constant_MJ_per_m3": 0.0004, "anisotropy_energy_meV_per_magnetic_atom": 0.0001, "easy_axis": "a", "hard_axis": "c", "direction_is_clear_of_the_k_point_error": false, "spin_magnetisation_T": 0.11, "orbital_moments_μB": {"spins along a": {"Sc1": -0.008, "Sc2": -0.009, "Co1": 0.044, "Co2": 0.041, "Co3": 0.042, "Ni": 0.029}, "spins along b": {"Sc1": -0.008, "Sc2": -0.009, "Co1": 0.044, "Co2": 0.041, "Co3": 0.042, "Ni": 0.03}}}, "ground_state": {"method": "r²SCAN", "program": "dft", "energy_above_hull_meV_per_atom": 0, "magnetic_order": "ferromagnetic"}, "notes_on_the_results": {"notes": ["Spin–orbit coupling is added to the collinear state by second variation. In r²SCAN the spin moments within atomic spheres are Sc1 −0.33, Sc2 −0.35, Co1 1.22, Co2 1.19, Co3 1.23, Ni 0.46 μB. The magnetic atoms are taken to be those of Co1, Co2 and Co3.", "The easiest direction comes out as a. Spins along b cost 0.0001 meV per magnetic atom more, and along c, the hardest, 0.0014. The barrier between the first two is K = 0.0004 MJ/m³, to within about 0.0076 from the k-points and how they are summed. K is too near its error, so which direction is easier isn't settled.", "In meV per magnetic atom, the energy along b less that along a is made of +0.0002 from spin–orbit coupling in second variation with smearing, +0.0000 from removing the smearing and +0.0000 from the dipolar fields between the atoms (without a sample's shape). Half the change in each element's spin–orbit energy is Sc −0.0001, Co +0.0010, Ni −0.0008. That splits what two elements cause together equally between them, and would add up to the first part if second order were exact.", "Orbital moments are means over a site's atoms, projected on orthogonalised (Löwdin) atomic orbitals, in second variation, and positive where parallel to the atom's spin.", "The anisotropy field 2|K|/M would be 0.0093 T and the hardness 0.21, but no field, magnetic hardness or energy product is given as a value, since K's sign isn't settled.", "The elements' parts nearly cancel, so second variation may be far off a self-consistent result.", "The dipolar part is summed over the spin density of the run without spin–orbit coupling. It leaves out each atom's field on itself, taking an atom to be all the points that lie nearest to it.", "In its projected form, r²SCAN sees the spin density only along the direction that is being tested, so a tilt of the spins away from that direction has no exchange field.", "The finest k-mesh has 2,400 points. The directions' energies are summed on it by tetrahedra, which have no smearing but converge more slowly with the k-mesh. The density, the spin and orbital moments and the elements' shares have a Gaussian smearing of 0.1 eV. The PAW data and the cutoff, of 561 eV, are the defaults of the DFT code."]}, "run_times": {"this_property": ["r²SCAN single point (12 atoms, 300 k-points, spin-polarised): 58 s on 8 vCPUs (Intel Xeon).", "NumPy and SciPy, dipolar sum over the spin density: 8 s on 8 vCPUs (Intel Xeon).", "r²SCAN single point with force-theorem magnetic anisotropy, continued from the converged state (12 atoms, 300 k-points, 2,400-point k-mesh for the non-self-consistent bands, spin-polarised): 11 min on 8 vCPUs (Intel Xeon).", "Together these used 95 vCPU-minutes."]}}